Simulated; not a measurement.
{"formula": "C15H15F3N4O2", "space_group": "P-1", "property": "refractive index and optical absorption", "method": {"name": "r²SCAN+rVV10 by independent particles, moved to HSE06's gap, without excitons, local fields, phonons or spin–orbit coupling", "program": "dft", "known_error": "In our tests on three crystals of molecules or rare-gas atoms the refractive index was 6 to 9% too high, partly because their relaxed cells are denser than the measured ones."}, "notes": ["Local fields, which are strong in a molecule or a molecular ion, would lower the index most along its bonds, and can halve the birefringence, though they hardly changed a carbonate's.", "The onsets rest on HSE06's gap, which is too narrow in such crystals, and leave out excitons, which lower a real edge and so take back much of that error, or reverse it. In our two tests, that gap lay 0.3 and 0.4 eV above the measured edge of absorption.", "Coordinates of k are in the reciprocal axes of the conventional cell.", "The remaining notes are on the crystal's structure and ground state.", "In a crystal of molecules, the gap in r²SCAN+rVV10 was typically 35 to 45% narrower than by G₀W₀ in our tests."], "values": {"refractive_index_at_long_wavelengths": 1.77, "electronic_permittivity": 3.15, "refractive_index_at_589_nm": 1.86, "refractive_index_at_589_nm_by_polarisation": {"at 47° from b": 1.5, "at 33° from a": 1.84, "at 42° from c": 2.17}, "birefringence_at_long_wavelengths": 0.519, "birefringence_at_589_nm": 0.67, "abbe_number": 10, "onset_of_direct_absorption_at_1_per_μm_eV": 3.37, "onset_above_band_gap_eV": 0.02, "onset_of_direct_absorption_at_10_per_μm_eV": 3.38, "direct_absorption_at_589_nm_per_μm": 0, "efficiency_of_an_ideal_solar_cell_0.5_μm_thick_by_direct_absorption_percent": 1.9}, "structure": {"cell": {"a": 8.174, "b": 9.232, "c": 10.57, "alpha": 84.19, "beta": 86.79, "gamma": 66.23}, "sites": [["C", "2i", 0.0228, 0.1372, 0.3916], ["C", "2i", 0.0314, 0.0332, 0.2977], ["C", "2i", 0.0617, 0.0846, 0.8412], ["C", "2i", 0.0871, 0.2689, 0.5356], ["C", "2i", 0.1238, 0.8483, 0.1565], ["C", "2i", 0.1764, 0.5692, 0.8716], ["C", "2i", 0.1635, 0.1525, 0.4501], ["C", "2i", 0.1766, 0.3267, 0.6174], ["C", "2i", 0.1893, 0.1183, 0.9151], ["C", "2i", 0.1826, 0.9223, 0.2431], ["C", "2i", 0.2192, 0.463, 0.7672], ["C", "2i", 0.3583, 0.2922, 0.6189], ["C", "2i", 0.3844, 0.3783, 0.7126], ["C", "2i", 0.3874, 0.262, 0.1699], ["C", "2i", 0.4164, 0.3389, 0.2859], ["H", "2i", 0.1152, 0.5269, 0.9536], ["H", "2i", 0.0395, 0.5238, 0.2721], ["H", "2i", 0.1149, 0.2142, 0.9743], ["H", "2i", 0.269, 0.0151, 0.978], ["H", "2i", 0.1914, 0.5952, 0.423], ["H", "2i", 0.0849, 0.6906, 0.8421], ["H", "2i", 0.206, 0.7564, 0.0972], ["H", "2i", 0.2995, 0.5724, 0.903], ["H", "2i", 0.2449, 0.9049, 0.7321], ["H", "2i", 0.2606, 0.7283, 0.5853], ["H", "2i", 0.3041, 0.0849, 0.4342], ["H", "2i", 0.281, 0.1537, 0.8535], ["H", "2i", 0.3188, 0.8998, 0.2634], ["H", "2i", 0.4579, 0.2177, 0.5557], ["H", "2i", 0.5091, 0.3808, 0.7382], ["O", "2i", 0.293, 0.4665, 0.3097], ["O", "2i", 0.4368, 0.7366, 0.6617], ["N", "2i", 0.0943, 0.4314, 0.7082], ["N", "2i", 0.0917, 0.6792, 0.4726], ["N", "2i", 0.1156, 0.9734, 0.7551], ["N", "2i", 0.1307, 0.7595, 0.5584], ["F", "2i", 0.2148, 0.3182, 0.1388], ["F", "2i", 0.4462, 0.1037, 0.1913], ["F", "2i", 0.522, 0.7076, 0.933]], "relaxed_in": "r²SCAN+rVV10", "starting_structure": "a measured one from the Crystallography Open Database"}, "ground_state": {"method": "r²SCAN+rVV10", "program": "dft", "energy_above_hull_meV_per_atom": 266, "magnetic_order": "none"}, "notes_on_the_results": {"notes": ["Every transition is moved up by 0.65 eV, which makes the least direct gap 3.37 eV, as in HSE06. The band gap in HSE06 is 3.35 eV, and without phonons nothing is absorbed between the two.", "The transition across r²SCAN+rVV10's least direct gap, at the zone-boundary point k = (0, 0.5, 0.5), is allowed: its Kane energy 2|p|²/m is 1.70 eV, as a mean over polarisations.", "Some polarisation reaches 1 per μm at 3.37 eV, and at 3.55 eV all of them do, a spread of 0.18 eV. The first polarisation lies at 41° from b and the last at 50° from c, 90° apart.", "Up to 10 eV, the mean ε₂, smoothed by 0.1 eV, has 6 peaks, of which the lowest in energy and the most prominent are 3.1 at 3.6 eV, 3.6 at 4.0 eV, 1.6 at 4.7 eV and 2.0 at 7.5 eV.", "The remaining notes are on the crystal's structure and ground state.", "Its volume ends 5% smaller than in the measured structure from which it began. The calculation leaves out thermal and zero-point expansion."]}, "run_times": {"this_property": ["HSE06 single point with band energies (78 atoms, 12 k-points, bands at 7 k-points): 95 s on 32 vCPUs (Intel Xeon).", "r²SCAN+rVV10 single point with independent-particle optics (78 atoms, 24 k-points, 309 bands, k·p interpolation between the k-points): 2.5 min on 16 vCPUs (Intel Xeon).", "r²SCAN+rVV10 single point with independent-particle optics (78 atoms, 24 k-points, 1 k-point for the optics, 107 empty bands): 47 s on 16 vCPUs (Intel Xeon).", "Together these used 1.7 vCPU-hours."]}}